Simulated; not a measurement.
{"formula": "Fr4AmO4", "space_group": "C2/m", "property": "effective masses", "method": {"name": "r²SCAN+rVV10 without spin–orbit coupling or phonons, as the bare bands' conductivity masses, averaged over each edge's carriers at 300 K", "program": "The DFT code and BoltzTraP2 26.3.1", "known_error": "We have no test on magnets or on bands as narrow as its electrons', whose masses depend strongly on the functional, and whose real carriers often hop as small polarons."}, "notes": ["A carrier's mass is the harmonic mean over directions.", "The distance to the next band is the least at one k-point, among the states within 0.1 eV of the edge.", "A density-of-states mass is that of one band with both spins which would hold as many carriers.", "The moments are held in their order, which a real crystal may have lost at 300 K. Another order, even of nearly the same energy, can halve or double a heavy mass.", "Values are capped at 50 mₑ. A heavier mass is only rough, and the interpolation's noise can make it far too light.", "In reality an actinide's 5f bands are much changed by spin–orbit coupling and by correlation, which are left out, so the figures for any edge that is made of them are only a rough guide.", "Coordinates of k are in the reciprocal axes of the conventional cell.", "The remaining notes are on the crystal's structure and ground state.", "Nearly all the compounds of Am and Fr from which the hull is built are copies of like elements' compounds, so a missing competing phase is likelier than usual.", "A partly filled 5f shell has several states in r²SCAN, and a calculation can end in one that is up to 0.1 eV per atom above the lowest, with another gap and another ranking of the magnetic orders. In our tests against measurement, r²SCAN bound trivalent americium too weakly, by about 0.8 eV for each Am atom, and tetravalent by 0.4. So it can make americium divalent where it really isn't.", "The ground state's moments on americium are the spins alone, without the orbital moments that spin–orbit coupling brings. In trivalent americium, the usual kind, the orbital moment cancels the spin, so americium may really have no moment.", "r²SCAN puts the filled 5f levels of americium too high and the empty ones too low, so the real gap may be much wider than r²SCAN's, as it was by 1.5 to 2 eV in our tests of three dioxides.", "r²SCAN+rVV10 can choose the wrong magnetic order, or give one to a crystal that really has none."], "caution": "Some of these results are doubtful; see the notes after them.", "structure": {"cell": {"a": 13.921, "b": 3.796, "c": 10.24, "beta": 121.19}, "sites": [["Fr", "4i", 0.2079, 0, 0.8062], ["Fr", "4i", 0.4051, 0, 0.6187], ["Am", "2a", 0, 0, 0], ["O", "4i", 0.1452, 0, 0.2272], ["O", "4i", 0.4304, 0, 0.0634]], "relaxed_in": "r²SCAN+rVV10", "starting_structure": "a guess, made by putting other elements into another crystal's structure, with its cell estimated from like compounds, by learned potentials and a fit to DFT's volumes"}, "values": {"electron_mass_mₑ": 4.3, "electron_masses_by_direction_mₑ": {"along b": 1.6, "at 8° from a": 14, "at 8° from the normal to the ab plane": "over 50"}, "electron_density_of_states_mass_mₑ": 4.2, "effective_density_of_conduction_states_at_300_K_per_cm3": 2.2e+20, "conduction_bottom_at": "near k = (0, 0.47, 0)", "distance_to_the_next_conduction_band_of_its_spin_eV": 0.32, "distance_to_the_conduction_bottom_of_the_other_spin_eV": 0.25, "hole_mass_mₑ": 1.5, "hole_masses_by_direction_mₑ": {"along b": 0.49, "at 2° from a": "over 50", "at 2° from the normal to the ab plane": "over 50"}, "hole_density_of_states_mass_mₑ": 3.6, "effective_density_of_valence_states_at_300_K_per_cm3": 1.7e+20, "valence_top_at": "zone-boundary point k = (0, 0, 0.5)", "distance_to_the_next_valence_band_of_its_spin_eV": 0.79, "distance_to_the_valence_top_of_the_other_spin_eV": 1.79}, "ground_state": {"method": "r²SCAN+rVV10", "program": "dft", "energy_above_hull_meV_per_atom": 0, "magnetic_order": "ferromagnetic", "kind_of_order_is_decided_in_this_method": false}, "notes_on_the_results": {"notes": ["Electrons, whose edge lies at a point near k = (0, 0.47, 0): 1.64 mₑ along b, 14.5 at 8° from a and 63 at 8° from the normal to the ab plane, with a harmonic mean of 4.32. Their density-of-states mass, that of one band with both spins which would hold as many carriers as all their valleys do, is 4.22 mₑ. At the edge's own wavevector, the next band of its spin lies 0.50 eV higher. Among the states within 0.1 eV of the edge, that vertical distance falls to about 0.32 eV. The other spin's edge lies about 0.25 eV higher.", "Holes, whose edge lies at the zone-boundary point k = (0, 0, 0.5): 0.49 mₑ along b, 69 at 2° from a and 990 at 2° from the normal to the ab plane, with a harmonic mean of 1.47. Their density-of-states mass, that of one band with both spins which would hold as many carriers as all their valleys do, is 3.55 mₑ. At the edge's own wavevector, the next band of its spin lies 0.91 eV lower. Among the states within 0.1 eV of the edge, that vertical distance falls to about 0.79 eV. The other spin's edge lies about 1.79 eV lower.", "HSE06 puts the conduction bottom at Γ, so the electrons' masses may differ from these.", "HSE06 puts the valence top at Γ, so the holes' masses may differ from these.", "The gap of these bands, 0.36 eV, is well under HSE06's, 1.71, so their edges may be other states than the real ones, or have other shapes.", "The remaining notes are on the crystal's structure and ground state.", "The magnetic order is undecided, since the lowest states are too close to rank with confidence."]}, "run_times": {"this_property": ["r²SCAN+rVV10 single point with band energies, 6 runs (9 atoms, 240 k-points, spin-polarised): from 43 s (bands at 255 k-points) to 2.2 min (bands at 320 k-points) on 16 vCPUs, summing to 9.1 min.", "BoltzTraP2, band interpolation and Boltzmann transport (9 atoms, 4 bands, 566 irreducible k-points): 6 s on 4 vCPUs (AMD EPYC).", "Together these used 2.4 vCPU-hours."]}}